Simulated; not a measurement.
{"formula": "TiTe", "space_group": "P6_3/mmc", "property": "lattice thermal conductivity", "of": {"temperature_K": 300}, "method": {"name": "harmonic phonons by finite displacements in r²SCAN", "program": "Our DFT code for the forces and phonopy 4.13 for the interpolation, with our own scripts for the force constants and sums", "known_error": "In our tests of r²SCAN, 11 of 136 crystals with a measured structure had an imaginary mode, and in 7 crystals whose lowest mode was at 20i to 73i cm⁻¹, VASP's lay within 9 cm⁻¹ of it."}, "notes": ["Its magnetic state has less symmetry than its space group, as has any distortion that comes with it, which can split modes, and where it makes two kinds of one named point, the softer is listed.", "The electrons are smeared by 0.15 eV, which weakens any anomaly that comes from the Fermi surface.", "The k-points can move a metal's low modes far: in our tests a denser mesh raised one by half in one metal, and made a large imaginary one real in another.", "The spectrum is that of this magnetic state, and weak moments that the real metal lacks could hide an instability.", "The values leave out spin–orbit coupling.", "The remaining notes are on the crystal's structure and ground state.", "A real form can lie above another if it is made at high pressure or temperature. DFT can also misrank two forms, as r²SCAN puts rutile above anatase, and hcp Co above bcc."], "caution": "Some of these results are doubtful; see the notes after them.", "structure": {"cell": {"a": 3.93, "c": 6.932}, "sites": [["Ti", "2a", 0, 0, 0], ["Te", "2c", "1/3", "2/3", 0.25]], "relaxed_in": "r²SCAN", "starting_structure": "a measured one from the Crystallography Open Database"}, "values": {"conductivity_W_per_m_K": null}, "ground_state": {"method": "r²SCAN", "program": "our DFT code", "energy_above_hull_meV_per_atom": 57, "magnetic_order": "antiferromagnetic", "kind_of_order_is_decided_in_this_method": false}, "notes_on_the_results": {"notes": ["No conductivity was calculated, since the Boltzmann equation needs every phonon to be real.", "The imaginary modes weren't calculated again with more k-points, although too few can make one where the bands are steep.", "There are imaginary modes at 1 of the 6 wavevectors that were calculated. The lowest calculated mode is 48i cm⁻¹ at M. It has 53% of its kinetic energy on Ti and 47% on Te. Ti moves furthest. So in r²SCAN the crystal would distort at 0 K, but that functional can invent such a mode in a magnetic metal. In our test it gave a stable ferromagnet (hcp Co) a mode of about 250i cm⁻¹ in two codes, where PBEsol has a real one at 266 cm⁻¹.", "The remaining notes are on the crystal's structure and ground state.", "Its volume ends 13% larger and its cell's c ends 8% longer than in the measured structure from which it began, which is beyond the usual error.", "Another structure of this formula, one built by analogy with a form of ZrTe, in space group Pnma, lies 15 meV per atom below the crystal.", "The magnetic order is undecided, since the states that were compared may fill their orbitals differently. Only some starts reach its moments, and DFT often gives such a metal moments that the real one lacks, so this one's may not be real.", "In its magnetic order, a distortion strains the crystal by up to 0.6%, which is averaged out in the structure that is given."]}, "run_times": {"this_property": ["Our DFT code, r²SCAN single point, 23 runs (spin-polarised): from 24 s (8 atoms, 720 k-points) to 3.5 min (16 atoms, 360 k-points) on 16 vCPUs (AMD EPYC), summing to 49 min.", "phonopy, phonon spectrum and thermal properties from given force constants (4 atoms): 2 s on 4 vCPUs (AMD EPYC).", "phonopy, phonon density of states from given force constants (4 atoms): 2 s on 4 vCPUs (AMD EPYC).", "Together these used 13 vCPU-hours."]}}